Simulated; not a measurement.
{"formula": "HgIn4SnS8", "space_group": "R3m", "property": "optical response and colour of a metal", "method": {"name": "r²SCAN", "program": "dft", "known_error": "In our tests on 21 metals, its reflectance near 633 nm missed the measured one by 4 percentage points in the median, but by 19 to 28 in copper, TiN and AuAl₂, and in an earlier test by 38 in VN."}, "notes": ["The spectrum is that of independent particles, without local fields or spin–orbit coupling. The free electrons' damping isn't calculated, but taken as 0.1 eV. The transitions between bands are smeared by 0.1 eV, and their lifetimes, which would smooth peaks and dips, are left out.", "A reflectance is a flat surface's at normal incidence, and the colour is that of its mirror reflection in daylight. They and ε are means over polarisations. The film is free-standing and has that mean ε, and the sunlight is AM1.5G. The sphere is far smaller than the wavelength, and a value for a range is a mean over photon energy.", "The lowest plasmon is taken as the first energy at which ε₁ rises through zero with an ε₂ under 2, or under 5 if that zero is sharp. The strongest peak of energy loss can lie far higher. Over 8 eV ε₁ often grazes zero, so the plasmon can be many eV wide, and another zero could have counted. Its energy hasn't been tested against measurement."], "values": {"unscreened_plasma_energy_of_free_electrons_eV": 1.84, "least_unscreened_plasma_energy_over_polarisations_eV": 1.76, "polarisation_of_plasmon_and_onset": "along c", "lowest_plasmon_eV": 15.83, "interband_onset_eV": 0.48, "reflectance_percent": {"450 nm": 30, "550 nm": 26, "633 nm": 24, "650 nm": 23}, "permittivity_at_633_nm": {"ε1": 8.4, "ε2": 0.6}, "interband_ε2": {"0.5 eV": 0.91, "0.75 eV": 1.5, "1 eV": 1.2, "1.25 eV": 1.2, "1.5 eV": 1.6, "2 eV": 0.66, "3 eV": 6.8, "5 eV": 8.2}, "colour_CIELAB": {"L*": 58, "a*": 0, "b*": -5, "C*": 5}, "sunlight_absorbed_by_an_opaque_piece_percent": 77, "daylight_through_a_10_nm_film_percent": 70, "width_of_hyperbolic_range_eV": 0.0, "absorption_of_a_small_sphere_in_water_um2_per_um3": {"400 to 700 nm": 3.9, "700 to 1350 nm": 2.2}, "mean_interband_ε2_from_800_to_2500_nm": 1.4}, "structure": {"cell": {"a": 7.857, "c": 19.027}, "sites": [["Hg", "3a", 0, 0, 0], ["In", "3a", 0, 0, 0.239], ["In", "9b", 0.1696, 0.8304, 0.4527], ["Sn", "3a", 0, 0, 0.6213], ["S", "3a", 0, 0, 0.3762], ["S", "3a", 0, 0, 0.8619], ["S", "9b", 0.1567, 0.8433, 0.7109], ["S", "9b", 0.1728, 0.8272, 0.194]], "relaxed_in": "r²SCAN", "starting_structure": "a calculated one from the Alexandria database"}, "ground_state": {"method": "r²SCAN", "program": "dft", "energy_above_hull_meV_per_atom": 73, "magnetic_order": "none"}, "notes_on_the_results": {"notes": ["The free electrons' plasma energy is 1.84 eV (1.8 across c and 2.0 along c). The plasmon is given for light polarised along c, where the crystal conducts best. That polarisation's ε₁ first rises through zero at 0.73 eV, but with an ε₂ of 2.2 that is too damped to count as a plasmon. With such a loss a zero counts only if its width is under a fifth of its energy, and this one's width is 0.16 eV, which depends on the assumed damping. The lowest zero that is sharp, or has little loss, is the plasmon at 15.83 eV.", "Up to 8 eV, the mean ε₂ of the transitions between bands has local peaks of 1.9 at 0.8 eV, 1.6 at 1.6 eV and 10 at 5.8 eV. For light polarised along c, the ε₂ of the transitions between bands first reaches 1 at 0.48 eV. A clear window, in which it stays under 1 just above the plasmon, is looked for only where the plasmon lies under 5 eV.", "Between 0.5 and 5 eV, a small sphere of it in water absorbs with its most prominent peak at 0.50 eV, where its cross-section for each volume is 15 μm² per μm³ and ε is −2.7 + 3.0i for the polarisation that absorbs most. By 5 eV that cross-section has risen further, to 32. The sphere's plasmon needs ε₁ near −3.5 and a small ε₂.", "From 0.57 eV to 0.73 eV, ε₁ is negative for one polarisation and positive for another, and that is the widest of several such stretches. But to count as hyperbolic it has to be larger in size than ε₂ in both, and no such range is 0.05 eV wide. Within that stretch it comes nearest at 0.64 eV, where ε is 2.1 + 2.0i across c and −1.9 + 4.6i along c."]}, "run_times": {"this_property": ["r²SCAN single point with independent-particle optics (14 atoms, 6×6×6 k-mesh, 164 bands, k·p interpolation between the k-points): 3.5 min on 4 vCPUs (Intel Xeon)."]}}